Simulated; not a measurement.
{"formula": "CdMo6Se8", "space_group": "R-3", "property": "Bader charges", "method": {"name": "r²SCAN, with Bader's analysis of the density", "program": "our DFT code", "known_error": "In our tests on over 100 crystals, our DFT code's and VASP's mean charges of an element differed by 0.01 e in the median, and by about 0.3 e at most, in perchlorates, where our DFT code's match a calculation with all the electrons."}, "notes": ["Sites are numbered by element in the order of the structure's list, and are given only where an element's atoms differ by 0.05 e or more.", "A Bader charge is not an oxidation state: in a salt it's usually smaller, and in an alloy it also counts how the atoms share the space.", "Our own script averages the atoms' charges, and gives any maximum of the density on a bond between two like atoms of a non-metal or metalloid to those atoms.", "Electrons between the atoms, as in an electride, count as an atom's unless the density has a maximum there."], "values": {"mean_charges_e": {"Cd": 0.91, "Mo": 0.85, "Se": -0.75}, "charges_of_unlike_sites_e": {"Se1": -0.69, "Se2": -0.77}, "mean_basin_volumes_Å3": {"Cd": 20.2, "Mo": 14.1, "Se": 26.3}}, "structure": {"cell": {"a": 9.798, "c": 11.373}, "sites": [["Cd", "3a", 0, 0, 0], ["Mo", "18f", 0.0163, 0.1658, 0.4028], ["Se", "6c", 0, 0, 0.2272], ["Se", "18f", 0.0091, 0.3804, 0.2548]], "relaxed_in": "r²SCAN", "starting_structure": "a calculated one from the Materials Project"}, "ground_state": {"method": "r²SCAN", "program": "our DFT code", "energy_above_hull_meV_per_atom": 31, "magnetic_order": "none"}, "run_times": {"this_property": ["Our DFT code, r²SCAN single point with Bader charges (15 atoms, 275 k-points): 20 s on 16 vCPUs (AMD EPYC)."]}}